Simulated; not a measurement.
{"formula": "SrC2", "space_group": "C2/c", "property": "surface energy and band edges", "of": {"face": "(1 1 1)", "termination": "C, with Sr at 0.37 Å beneath it as cut"}, "method": {"name": "r²SCAN on a slab, with HSE06 for the band edges that are marked so", "program": "dft", "known_error": "In our tests on ten faces, ionisation energies were on average 0.4 eV off in HSE06 and 0.8 in r²SCAN, and up to 1.1 and 1.7 too low (MgO), and seven faces' affinities 0.3 and 0.4 eV off on average, and up to 0.9 and 1.2; the surface energy is untested."}, "notes": ["The band edges are the crystal's own, and leave out the face's states in the gap.", "The cut breaks 16.2 Sr–C (2.76 to 2.99 Å) bonds per nm², for the two new faces together.", "The slab is bare and stoichiometric. A learned potential (PET-OMat) chose its cut and starting positions, from which r²SCAN relaxed it, with its middle held. A reconstruction may have been missed.", "The remaining notes are on the crystal's structure and ground state.", "The gap in r²SCAN is typically 20 to 30% too narrow, by our tests."], "structure": {"cell": {"a": 7.04, "b": 4.457, "c": 7.718, "beta": 107.35}, "sites": [["Sr", "4e", 0, 0.1796, 0.25], ["C", "8f", 0.2221, 0.3543, 0.9439]], "relaxed_in": "r²SCAN", "starting_structure": "a calculated one from the Materials Project", "slab": {"atoms": 42, "thickness_A": 21.8, "surface_cell": {"a": 4.17, "b": 8.91, "gamma": 92.8}}}, "values": {"surface_energy_J_per_m2": 0.45, "ionisation_energy_eV": 5.49, "electron_affinity_eV": 2.95, "ionisation_energy_hse06_eV": 6.14, "electron_affinity_hse06_eV": 2.67, "gap_at_face_eV": 2.34, "filled_surface_states_above_valence_top_eV": 0.19, "tensile_surface_stress_averaged_over_directions_N_per_m": 0.3, "outer_atoms_move_out_from_slab_middle_A": {"C": -0.19}}, "ground_state": {"method": "r²SCAN", "program": "dft", "energy_above_hull_meV_per_atom": 7, "magnetic_order": "none"}, "run_times": {"this_property": ["The learned potential PET-OMat, first guess at the structure, which DFT may not use (6 atoms): 8 s on 4 vCPUs (AMD EPYC).", "The learned potential PET-OMat, screening and relaxations of candidate slabs, 3 runs (at most 128 atoms): from 72 s (1 face) to 3.5 min (14 faces) on 16 vCPUs (Intel Xeon), summing to 6.1 min.", "r²SCAN relaxation in a fixed cell, 6 runs (cell with vacuum): from 9 s (24 atoms, 12 k-points, 6 steps) to 23 s (36 atoms, 12 k-points, 6 steps) on 16 vCPUs (AMD EPYC), summing to 96 s.", "r²SCAN single point, 6 runs (15 k-points, cell with vacuum): from 9 s (24 atoms) to 18 s (42 atoms) on 16 vCPUs (AMD EPYC), summing to 75 s.", "r²SCAN single point, 6 runs: from 7 s (6 atoms, 135 k-points) to 18 s (30 atoms, 6 k-points, cell with vacuum) on 4 vCPUs (AMD EPYC), summing to 76 s.", "r²SCAN single point with band energies, 3 runs (15 k-points, cell with vacuum): from 31 s (42 atoms, bands at 26 k-points) to 42 s (42 atoms, bands at 35 k-points) on 16 vCPUs (AMD EPYC), summing to 1.9 min.", "r²SCAN single point with band energies, 2 runs (6 atoms, bands at 1 k-point): 5 s (75 k-points) and 6 s (64 k-points) on 4 vCPUs (AMD EPYC).", "HSE06 single point with band energies (6 atoms, 75 k-points, bands at 2 k-points): 11 s on 16 vCPUs (AMD EPYC).", "HSE06 single point, 3 runs (6 k-points, cell with vacuum): from 3.5 min (30 atoms) to 4.9 min (24 atoms) on 16 vCPUs (AMD EPYC), summing to 13 min.", "Together these used 6.4 vCPU-hours.", "These runs were for 3 cuts of its faces together."]}}